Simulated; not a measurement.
{"formula": "Ti2Pd9Sn", "space_group": "P4/mmm", "property": "Mössbauer parameters", "of": {"nucleus": "119Sn"}, "method": {"name": "r²SCAN", "program": "dft", "known_error": "In our tests its isomer shifts missed 27 measured ones by 0.12 mm/s on average, and its splittings were typically a quarter off, and too large for tin(II)."}, "notes": ["The parameters are for atoms at rest. Velocities are for the γ ray of 23.87 keV. The splitting has the sign of eQVzz, for the excited level's tabulated quadrupole moment Q of −132 mb (Stone, IAEA, INDC(NDS)-0833, 2021).", "The isomer shift is against CaSnO₃ or SnO₂, from the density at the nucleus by a straight line that is fitted to the measured shifts of 27 sites. How well it ranks similar crystals hasn't been tested.", "Spin–orbit coupling is left out, which can move the gradients at and beside Sn. In our tests it moved some heavy elements' by next to nothing, and Bi's in Bi₂Se₃ by over half."], "values": {"sites": {"Sn": {"isomer_shift_mm_per_s": 1.7, "quadrupole_splitting_mm_per_s": -0.11, "Vzz_1e21_V_per_m2": 1.36, "asymmetry": 0, "Vzz_axis": "along c"}}}, "structure": {"cell": {"a": 3.928, "c": 11.798}, "sites": [["Ti", "2g", 0, 0, 0.3357], ["Pd", "1c", 0.5, 0.5, 0], ["Pd", "2e", 0, 0.5, 0.5], ["Pd", "2h", 0.5, 0.5, 0.3372], ["Pd", "4i", 0, 0.5, 0.1761], ["Sn", "1a", 0, 0, 0]], "relaxed_in": "r²SCAN", "starting_structure": "a calculated one from the Alexandria database"}, "ground_state": {"method": "r²SCAN", "program": "dft", "energy_above_hull_meV_per_atom": 0, "magnetic_order": "none"}, "notes_on_the_results": {"notes": ["At Sn, a coarser mesh of k-points changes the quadrupole splitting by 0.01 mm/s.", "By Löwdin's projections, Sn's valence shell holds 1.43 s and 2.58 p electrons, of which the p orbital along the axis of Vzz holds 0.88 electrons, and the two across it 0.85 each on average. These counts move charge from anions to cations, so they compare only between sites with like neighbours, and to about 0.03 electron. In our tests an imbalance of under 0.2 electron followed the gradient poorly. In a few test crystals an s electron was worth about +3.6 mm/s of shift, and a p electron −0.4."]}, "run_times": {"this_property": ["r²SCAN single point with electric field gradients (12 atoms, 1,014 k-points): 16 s on 16 vCPUs (AMD EPYC).", "r²SCAN single point with electric field gradients (12 atoms, 486 k-points): 23 s on 4 vCPUs (AMD EPYC).", "r²SCAN single point (12 atoms, 486 k-points): 32 s on 4 vCPUs (AMD EPYC).", "Together these used 7.9 vCPU-minutes."]}}